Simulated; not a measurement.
{"step": "TaI2* + H* → TaI* + HI*", "face": "ε-TaN(10-11)", "about": "Part of a network of reactions for the thermal atomic layer deposition of TaN on itself. The slab was cut from the crystal at rev-vdW-DF2's lattice (a = 5.210, c = 2.913 Å), and is 9.2 Å thick, with its lowest 58% of atoms held and N outermost. In rev-vdW-DF2 it had the lowest surface energy of 12 endings with the film's own formula, of 4 low-index faces that aren't polar, each in its smallest cell. In rev-vdW-DF2's tests of this slab with Cl, CO and an adatom, a finer k-mesh than the energies' moved an energy of adsorption by up to 0.02 eV (0.7%), a wider cell (where the site was the same) by 0.006 eV (0.3%), and more held layers by 0.03 eV (1.1%), where the percentages are of those energies' mean size. Vibrations are taken on a rigid slab, so by the reduced mass the stretch of a bond to one of its N, other than H's, can be a quarter or more too low. The film is taken to be this form of the crystal, though it may grow in another, or be amorphous.", "method": "Plane-wave PAW DFT in our DFT code. rev-vdW-DF2 made the structures and vibrations, from starts that learned potentials proposed, and r²SCAN+rVV10, optB88-vdW and RPBE are single points on those structures. optB88-vdW is close kin to rev-vdW-DF2, so their agreement shows little, and RPBE has no dispersion, so it binds large fragments too weakly. A star marks what is adsorbed. Each fragment is alone in its cell on a clean face, where a film that grows is crowded and rough. Energies are electronic, with no zero-point energy unless they say so. The slab is Ta48N48, with its lowest 56 atoms held, in a cell of 1.12 nm² by 25 Å, with a dipole correction. Its k-mesh is 2×2 shifted for structures and 3×3 shifted for energies, which are extrapolated from a Gaussian smearing of 0.2 eV. Each energy had a search for lower electronic states. rev-vdW-DF2's also tested for a magnet, and the other methods have spin only where it found one. Wavenumbers are with the slab held still, so by the reduced mass the stretch of a bond to one of its atoms is too low, by up to about half where that atom is much the lighter. Reactants and products are each at their lowest found, and apart, from runs that aren't among those timed here. Atoms count as bonded within 1.22 times the sum of their covalent radii plus 0.1 Å, and hollows of different stacking aren't told apart.", "search": "The learned potential PET-MAD began 36 scans and 80 guesses with the bonds half made, and refined the lowest. DFT tried 1 of the lowest paths, and a lower one may exist. Moves between sites and conformers are taken to be faster than the step. One calculator jumped between all these structures, which is the likely cause of any warning on its trajectory's energy.", "known_errors": ["Against 15 barriers of small molecules on Ru, Rh, Ir and NiAl, derived from measurements (three are those of functionals that match molecular beams, one of them RPBE), the mean absolute error was 0.41 eV (46% of the mean size) in rev-vdW-DF2, 0.50 (55%) in r²SCAN+rVV10, 0.35 (39%) in optB88-vdW and 0.16 (18%) in RPBE. On average rev-vdW-DF2 put the 7 from the gas 0.56 eV (77%) too low, the 5 splittings on the surface 0.29 eV (31%) too low and the 3 recombinations 0.28 eV (22%) too high. In rev-vdW-DF2, 29 differences between them of over 0.2 eV (0.87 on average) were 58% off, and 86% had the right sign. So rev-vdW-DF2 missed our pass mark (0.2 eV and 25%, with differences under 50% off and 85% right in sign). RPBE met it. Trends between faces are barely tested. No measured case had a halogen, a precursor or a large ligand, or was on Mo or a silicide.", "In all 26 whole reactions that were checked against tabulated enthalpies (of metal halides, carbonyls and RuO₄), all four methods put the way from the gaseous precursor to the film too far uphill, by a mean 1.6 to 1.9 eV a molecule (47% to 57% of the mean size). Their spread doesn't show this error, and how it's shared among the steps is unknown.", "A random 162 steps were searched again on PET-MAD alone, about three times as hard and from another seed. In rev-vdW-DF2 its top was over 0.1 eV lower (about 14% of a typical barrier) in 24, and that much higher in 11. Only 10 of the lower ones were converged saddles that lead to the products, and those were at most 0.5 eV lower.", "As a test of the program alone, VASP made r²SCAN+rVV10 single points on the same structures for 1099 steps of smaller fragments without spin. Its barriers differed from our DFT code's by a mean 0.004 eV (0.6% of their mean size), and by at most 0.03."], "outcome": "On the lowest proposed path DFT found no saddle, and its products relaxed straight back to the reactants. The path may rise further, so the barrier is a lower bound for it. The top is no stationary point: DFT relaxed it with its reacting coordinates held where PET-MAD's path was highest, and with springs on any other bond within the adsorbate that was about to part.", "top_above_the_reactants_eV": {"r²SCAN+rVV10": 3.13, "optB88-vdW": 2.94, "RPBE": 2.55}, "reaction_energy_eV": {"rev-vdW-DF2": 2.38, "r²SCAN+rVV10": 2.49, "optB88-vdW": 2.32, "RPBE": 1.98, "range": "0.51 eV, 22% of their mean size (0.17 eV without RPBE)", "signs": "agree"}, "rates": {"about": "By transition-state theory, at kT/h over the highest in free energy of the top and the two sides, with no tunnelling, diffusion or count of equivalent paths. Where two fragments meet, a constant is per site, and is to be multiplied by both coverages. The adsorbate's atoms vibrate harmonically on a rigid slab, with imaginary modes and those under 50 cm⁻¹ raised to that, which understates the entropy of what is loosely bound.", "°C": [200, 300, 400], "forward": {"rev-vdW-DF2_zero_point_change_to_the_top_eV": -0.07, "rev-vdW-DF2_prefactor_over_the_top_at_300_°C_per_s": "1.8e+13", "log10_rate_constant_per_s": {"rev-vdW-DF2": [-18.2, -12.7, -8.7], "r²SCAN+rVV10": [-19.3, -13.6, -9.5], "optB88-vdW": [-17.4, -12.0, -8.1], "RPBE": [-13.2, -8.5, -5.2], "range": [6.1, 5.1, 4.3], "range_without_RPBE": [1.9, 1.6, 1.4]}}, "backward": {"rev-vdW-DF2_zero_point_change_to_the_top_eV": -0.02, "rev-vdW-DF2_prefactor_over_the_top_at_300_°C_per_s": "5.8e+12", "log10_rate_constant_per_s": {"rev-vdW-DF2": [6.0, 7.2, 8.1], "r²SCAN+rVV10": [6.1, 7.3, 8.1], "optB88-vdW": [6.3, 7.4, 8.3], "RPBE": [6.9, 7.9, 8.7], "range": [0.9, 0.7, 0.6], "range_without_RPBE": [0.3, 0.2, 0.2]}}}, "in_rev-vdW-DF2": {"apart": {"TaI2*": "Ta to 2 N and 4 Ta; I to 1 Ta; I to 2 Ta", "H*": "H to 2 Ta", "TaI*": "Ta to 2 N and 4 Ta", "HI*": "I to 2 Ta"}, "along_the_path": {"before": {"eV_against_the_top_on_the_structures_mesh": -2.84, "parting_Ta1–I2_Å": 2.78, "forming_I2–H4_Å": 3.38, "bonded": "Ta to 2 N and 4 Ta; I to 1 Ta (×2); H to 2 Ta"}, "top": {"eV_against_the_top_on_the_structures_mesh": 0.0, "parting_Ta1–I2_Å": 4.73, "forming_I2–H4_Å": 1.67, "bonded": "Ta to 2 N and 4 Ta"}}, "at_the_top": {"bonds_to_the_slab_Å": {"Ta1–N(s)": [1.99, 2.04], "Ta1–Ta(s)": [2.77, 2.95, 3.16, 3.29]}, "own_bonds_Å": {"Ta1–I3": 2.67, "I2–H4": 1.67}, "bader_charge_e": 0.5, "bader_charges_e": {"Ta1": 1.24, "I2": -0.08, "I3": -0.5, "H4": -0.16}, "work_function_eV": {"clean": 4.28, "with_it": 4.84}, "d_band_centre_of_the_bonded_atoms_when_clean_eV": 0.95, "largest_move_of_a_slab_atom_Å": 0.2, "wavenumbers_cm-1": "107i 35i 15 19 23 84 124 130 150 229 525 1489", "structure_Å": "Ta1 0.00 0.00 0.96; I2 4.22 -1.40 2.58; I3 -0.15 0.86 3.48; H4 3.72 -1.51 0.98; Ta(s) -1.60 0.11 -1.29; Ta(s) 0.35 2.70 -0.88; Ta(s) 0.41 -2.55 -0.86; N(s) 0.48 0.65 -0.91; Ta(s) 2.58 0.00 -0.47; N(s) -1.10 -1.46 0.18"}}, "run_times": ["a search for a fragment's poses with the learned potential PET-MAD (99 atoms): 366 s on 16 vCPUs (AMD EPYC).", "a search for a step's saddles with the learned potential PET-MAD (100 atoms): 1,245 s on 16 vCPUs (Intel Xeon).", "rev-vdW-DF2 search for a saddle and its ends in our DFT code, with the learned potential PET-MAD choosing the steps (100 atoms): 1,565 s on 16 vCPUs (AMD EPYC).", "rev-vdW-DF2 relaxation of a slab in our DFT code (96 atoms): 72 s on 16 vCPUs (AMD EPYC).", "rev-vdW-DF2 single point on a slab in our DFT code, with a search for lower electronic states, 3 runs (96 to 100 atoms): 51 to 1,028 s each on 16 vCPUs (Intel Xeon).", "r²SCAN+rVV10 single point on a slab in our DFT code, with a search for lower electronic states, 2 runs (96 to 100 atoms): 230 to 514 s each on 16 vCPUs (AMD EPYC, Intel Xeon).", "optB88-vdW single point on a slab in our DFT code, with a search for lower electronic states, 2 runs (96 to 100 atoms): 78 to 509 s each on 16 vCPUs (AMD EPYC, Intel Xeon).", "RPBE single point on a slab in our DFT code, with a search for lower electronic states, 2 runs (96 to 100 atoms): 67 to 153 s each on 16 vCPUs (Intel Xeon).", "rev-vdW-DF2 force constants of an adsorbate by finite differences in our DFT code (100 atoms): 1,535 s on 16 vCPUs (Intel Xeon)."]}